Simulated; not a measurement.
{"formula": "RbCeCdSe3", "space_group": "Cmcm", "property": "relaxed structure and formation energy", "method": {"name": "r²SCAN+rVV10", "program": "dft", "known_error": "On compounds with a large volume per atom in our tests, it missed measured formation enthalpies by 0.06 eV per atom and volumes by 1.7% on average. Its competing phases and elements may have used any of our builds. Put on one zero, their energies agreed within 0.13 meV per atom in nine of ten, but about one magnetic run in fifty ended in another state."}, "notes": ["A learned potential took the relaxation's first steps, and DFT finished it. No distortion of lower symmetry was looked for, except any that an order of spins or orbitals brings, so the crystal may be unstable against one.", "The hull is built from a list of measured and predicted phases of these elements, in the same method. Most of those were relaxed by a learned potential and then loosely by DFT, which in a few left the potential's cell as it was.", "A label such as Se1 counts that element's sites, in the structure's order.", "The formation energy is relative to bcc Rb, fcc Ce, hcp Cd and trigonal Se.", "Our list of phases has no other structure of this formula, so none was compared.", "r²SCAN leaves the 4f electron of trivalent Ce at the Fermi level, which can make an insulator a metal. A partly filled 4f shell has several states in r²SCAN, and a calculation can end in one that is up to 0.1 eV per atom above the lowest.", "r²SCAN+rVV10 can choose the wrong magnetic order, or give one to a crystal that really has none.", "The moment on Ce is the spin alone, without the orbital moment, which opposes the spin and is usually larger."], "caution": "Some of these results are doubtful; see the notes after them.", "structure": {"cell": {"a": 4.381, "b": 14.963, "c": 11.404}, "sites": [["Rb", "4c", 0, 0.2547, 0.25], ["Ce", "4a", 0, 0, 0], ["Cd", "4c", 0, 0.5383, 0.25], ["Se", "4c", 0, 0.9326, 0.25], ["Se", "8f", 0, 0.3704, 0.5557]], "relaxed_in": "r²SCAN+rVV10", "before_relaxation": {"source": "a calculated one from the Open Quantum Materials Database", "space_group": "Cmcm", "cell": {"a": 4.414, "b": 15.441, "c": 11.582}, "sites": [["Rb", "4c", 0, 0.2536, 0.25], ["Ce", "4a", 0, 0, 0], ["Cd", "4c", 0, 0.5373, 0.25], ["Se", "4c", 0, 0.9318, 0.25], ["Se", "8f", 0, 0.3719, 0.5575]]}}, "values": {"formation_energy_eV_per_atom": -1.579, "energy_above_hull_meV_per_atom": 8, "cohesive_energy_eV_per_atom": 4.01, "band_gap_eV": 1.02, "gap_is_direct": true, "least_direct_gap_eV": 1.02, "density_g_per_cm3": 5.11, "volume_Å3_per_atom": 31.15, "magnetic_order": "antiferromagnetic", "kind_of_order_is_decided_in_this_method": false, "net_moment_μB_per_formula_unit": 0.0, "dimensions_of_bonding": 3, "is_polar": false, "nearest_neighbours_Å": {"Cd–Se": 2.6, "Ce–Se": 2.99, "Rb–Se": 3.45}, "neighbours": {"Rb": "8 Se (2 at 3.45, 4 at 3.63 and 2 at 3.89 Å) and 2 Cd at 3.91 Å", "Ce": "6 Se (4 at 2.99 and 2 at 3.02 Å) [CeSe₆ octahedron, angles 86 to 94°]", "Cd": "4 Se (2 at 2.60 and 2 at 2.70 Å) [CdSe₄ tetrahedron, angles 108 to 117°]", "Se1": "2 Cd at 2.70 Å (108° apart), 2 Ce at 3.02 Å and 2 Rb at 3.45 Å", "Se2": "1 Cd at 2.60 Å, 2 Ce at 2.99 Å and 3 Rb (2 at 3.63 and 1 at 3.89 Å)"}, "shortest_distances_of_other_pairs_Å": {"Ce–Cd": 3.64}, "lowest_mixture_of_other_formulas": [{"formula": "RbCeSe2", "space_group": "R-3m", "share_of_atoms": 0.667, "formation_energy_eV_per_atom": -2.017, "structure_is_from": "the Materials Project"}, {"formula": "CdSe", "space_group": "P6_3mc", "share_of_atoms": 0.333, "formation_energy_eV_per_atom": -0.726, "structure_is_from": "the Materials Project"}], "energy_above_that_mixture_meV_per_atom": 8}, "notes_on_the_results": {"notes": ["The lowest orders that were compared lie within 1 meV per magnetic atom of each other, so in this method the crystal would order only below about 10 K, if at all, unless other pairs of spins couple more strongly.", "Through its 6 Se, Ce shares edges with 2 Ce and 4 Cd, and corners with 2 Ce (Ce–Se–Ce 141°). Through its 4 Se, Cd shares edges with 4 Ce, and corners with 2 Cd (Cd–Se–Cd 108°). That count leaves out Rb.", "The magnetic order is undecided, since the lowest states are too close to rank with confidence.", "The gap depends on the order: in r²SCAN+rVV10 and on the same k-points, another state, with a net moment of 1.0 μB per formula unit, has a gap that is 0.06 eV narrower.", "The band gap is direct, at the zone-boundary point k = (0.5, 0.5, 0.5). Here k is in the reciprocal axes of the conventional cell.", "Beside the open 4f shell of trivalent Ce, the gap in r²SCAN+rVV10 usually opens at the 4f levels, and one of this size was typically a third of HSE06's in our tests."]}, "run_times": {"relaxation_and_ground_state": ["The learned potential PET-MAD, first guess at the structure, which DFT may not use (12 atoms): 14 s on 4 vCPUs (AMD EPYC).", "r²SCAN+rVV10 single point, 3 runs (12 atoms, spin-polarised): from 80 s (48 k-points, light settings) to 2.4 min (24 k-points) on 4 vCPUs (Intel Xeon), summing to 5.3 min.", "r²SCAN+rVV10 single point, 8 runs (spin-polarised): from 24 s (12 atoms, 48 k-points, light settings) to 79 s (12 atoms, 120 k-points) on 16 vCPUs, summing to 6.2 min.", "r²SCAN+rVV10 relaxation (12 atoms, 81 k-points, spin-polarised, 7 steps): 5.5 min on 16 vCPUs (Intel Xeon).", "r²SCAN+rVV10 single point (12 atoms, 48 k-points, light settings): 15 s on 4 vCPUs (Intel Xeon).", "r²SCAN+rVV10 single point, 3 runs (24 atoms, 24 k-points, spin-polarised, light settings): 18 to 21 s each on 16 vCPUs, summing to 59 s.", "r²SCAN+rVV10 single point with band energies, 2 runs (12 atoms, 120 k-points, spin-polarised): 1.7 min (bands at 26 k-points) and 2.1 min (bands at 77 k-points) on 16 vCPUs (Intel Xeon).", "Together these used 4.8 vCPU-hours."]}}